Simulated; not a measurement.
{"formula": "SrYAl6", "space_group": "Pmm2", "property": "electric field gradients and quadrupole couplings", "method": {"name": "r²SCAN", "program": "dft", "known_error": "In our tests on 74 crystals, 83 quadrupole couplings of various elements lay typically 10% from the measured ones, and within 25% four times in five, though small ones can be far off."}, "notes": ["The gradients are for atoms at rest. Vzz is the tensor's principal value of largest size. A coupling is the size of eQVzz/h, for the isotope's tabulated quadrupole moment Q (Stone, IAEA, INDC(NDS)-0833, 2021). A site's number counts its element's sites in the structure's order."], "caution": "Some of these results are doubtful; see the notes after them.", "structure": {"cell": {"a": 4.492, "b": 6.178, "c": 6.169}, "sites": [["Sr", "1a", 0, 0, 0], ["Y", "1d", 0.5, 0.5, 0.2236], ["Al", "1b", 0, 0.5, 0.8583], ["Al", "1c", 0.5, 0, 0.4047], ["Al", "2g", 0, 0.2568, 0.4807], ["Al", "2h", 0.5, 0.2803, 0.7404]], "relaxed_in": "r²SCAN", "starting_structure": "a calculated one from the Alexandria database"}, "values": {"sites": {"Sr": {"Vzz_1e21_V_per_m2": 1.14, "asymmetry": 0.84, "isotope": "87Sr", "quadrupole_coupling_size_MHz": 8.4, "highest_NQR_line_MHz": 1.32}, "Y": {"Vzz_1e21_V_per_m2": 1.3, "asymmetry": 0.57}, "Al1": {"Vzz_1e21_V_per_m2": 0.37, "asymmetry": 0.41, "Vzz_axis": "along c", "isotope": "27Al", "quadrupole_coupling_size_MHz": 1.3, "highest_NQR_line_MHz": 0.379}, "Al2": {"Vzz_1e21_V_per_m2": -0.58, "asymmetry": 0.09, "Vzz_axis": "along b", "isotope": "27Al", "quadrupole_coupling_size_MHz": 2.07, "highest_NQR_line_MHz": 0.621}, "Al3": {"Vzz_1e21_V_per_m2": 1.52, "asymmetry": 0.59, "Vzz_axis": "along b (towards a neighbouring Al)", "isotope": "27Al", "quadrupole_coupling_size_MHz": 5.39, "highest_NQR_line_MHz": 1.53}, "Al4": {"Vzz_1e21_V_per_m2": -0.9, "asymmetry": 0.66, "Vzz_axis": "at 27° to its shortest bond (to Al)", "isotope": "27Al", "quadrupole_coupling_size_MHz": 3.17, "highest_NQR_line_MHz": 0.889}}}, "ground_state": {"method": "r²SCAN", "program": "dft", "energy_above_hull_meV_per_atom": 100, "magnetic_order": "none"}, "notes_on_the_results": {"notes": ["At Al1, a coarser mesh of k-points changes the gradient by 6%.", "By Löwdin's projections, Al2's p orbital along the axis of Vzz holds 0.75 electrons, and the two across it 0.73 each on average; Al3's p orbital along the axis of Vzz holds 0.66 electrons, and the two across it 0.74 each on average; Al4's p orbital along the axis of Vzz holds 0.77 electrons, and the two across it 0.69 each on average. These counts move charge from anions to cations, so they compare only between sites with like neighbours, and to about 0.03 electron. In our tests an imbalance of under 0.2 electron followed the gradient poorly.", "At Sr and Y, a coarser mesh of k-points may change the gradient by up to a quarter, or by 0.04 × 10²¹ V/m² where it is small.", "Where the asymmetry is near 1, Vzz's sign and axis say little."]}, "run_times": {"this_property": ["r²SCAN single point with electric field gradients, 2 runs (8 atoms): 8 s (1,120 k-points) and 14 s (2,310 k-points) on 16 vCPUs.", "r²SCAN single point (8 atoms, 504 k-points): 20 s on 4 vCPUs (AMD EPYC).", "Together these used 7.2 vCPU-minutes."]}}